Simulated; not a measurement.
{"formula": "ZnInSb", "space_group": "Pnma", "property": "relaxed structure and formation energy", "method": {"name": "r²SCAN+rVV10", "program": "dft"}, "notes": ["The values with spin–orbit coupling rest on a further run, with no atom moved. All the others leave it out.", "The hull is built from a list of measured and predicted phases of these elements, in the same method. Most of those were relaxed by a learned potential and then loosely by DFT, which in a few left the potential's cell as it was.", "The states at the Fermi level are averaged over about 0.1 eV.", "The formation energy is relative to hcp Zn, fcc In and rhombohedral Sb.", "Our list of phases has no other structure of this formula, so none was compared."], "values": {"formation_energy_eV_per_atom": 0.0, "energy_above_hull_meV_per_atom": 134, "cohesive_energy_eV_per_atom": 2.37, "band_gap_eV": 0.0, "states_at_fermi_level_per_eV_per_atom": 0.08, "unenhanced_sommerfeld_coefficient_mJ_per_K2_per_mol_of_atoms": 0.19, "density_g_per_cm3": 6.83, "volume_Å3_per_atom": 24.48, "magnetic_order": "none", "formation_energy_with_spin_orbit_eV_per_atom": 0.003, "band_gap_with_spin_orbit_eV": 0.0, "states_at_fermi_level_with_spin_orbit_per_eV_per_atom": 0.09, "dimensions_of_bonding": 3, "is_polar": false, "nearest_neighbours_Å": {"Zn–Sb": 2.67, "Zn–In": 3.16}, "neighbours": {"Zn": "4 Sb (1 at 2.67, 2 at 2.72 and 1 at 2.87 Å) and 3 In (2 at 3.16 and 1 at 3.20 Å)", "In": "3 Zn (2 at 3.16 and 1 at 3.20 Å), 2 In at 3.25 Å and 5 Sb (2 at 3.33, 2 at 3.52 and 1 at 3.55 Å)", "Sb": "4 Zn (1 at 2.67, 2 at 2.72 and 1 at 2.87 Å) and 5 In (2 at 3.33, 2 at 3.52 and 1 at 3.55 Å)"}, "shortest_distances_of_other_pairs_Å": {"Zn–Zn": 3.84}, "lowest_mixture_of_other_formulas": [{"formula": "InSb", "space_group": "F-43m", "share_of_atoms": 0.667, "formation_energy_eV_per_atom": -0.201, "structure_is_from": "the Materials Project"}, {"formula": "Zn", "share_of_atoms": 0.333}], "energy_above_that_mixture_meV_per_atom": 134}, "structure": {"cell": {"a": 8.863, "b": 4.566, "c": 7.258}, "sites": [["Zn", "4c", 0.1599, 0.25, 0.0851], ["In", "4c", 0.4633, 0.25, 0.8468], ["Sb", "4c", 0.3373, 0.25, 0.3826]], "relaxed_in": "r²SCAN+rVV10", "before_relaxation": {"source": "a calculated one from the Alexandria database", "space_group": "Pnma", "cell": {"a": 8.991, "b": 4.703, "c": 7.268}, "sites": [["Zn", "4c", 0.1597, 0.25, 0.0836], ["In", "4c", 0.4643, 0.25, 0.8421], ["Sb", "4c", 0.3374, 0.25, 0.3854]]}}, "notes_on_the_results": {"notes": ["DFT reaches this structure both by itself and after a learned potential has taken the relaxation's first steps. No distortion of lower symmetry was looked for, except any that an order of spins or orbitals brings, so the crystal may be unstable against one.", "No lower state came from starting with parallel spins.", "It has no gap, as the valence and conduction bands overlap, by at least 0.29 eV.", "With spin–orbit coupling it has no gap, as the valence and conduction bands overlap by at least 0.33 eV. Without it there is none, as they overlap by at least 0.29 eV. The two overlaps come from different k-points, so a change in them needn't all be the coupling's."], "on_the_method": {"known_error": "On compounds with a large volume per atom in our tests, it missed measured formation enthalpies by 0.06 eV per atom and volumes by 1.7% on average. Its competing phases and elements may have used any of our builds. Put on one zero, their energies agreed within 0.13 meV per atom in nine of ten, but about one magnetic run in fifty ended in another state."}}, "run_times": {"relaxation_and_ground_state": ["The learned potential PET-MAD, first guess at the structure, which DFT may not use (12 atoms): 8 s on 4 vCPUs (AMD EPYC).", "r²SCAN+rVV10 single point, 3 runs (12 atoms): from 16 s (108 k-points, light settings) to 23 s (32 k-points, spin-polarised) on 4 vCPUs (Intel Xeon), summing to 60 s.", "r²SCAN+rVV10 single point, 3 runs (12 atoms): from 7 s (192 k-points) to 19 s (108 k-points, spin-polarised, light settings) on 16 vCPUs, summing to 35 s.", "r²SCAN+rVV10 relaxation, 4 runs (12 atoms): from 7 s (48 k-points, 6 steps) to 44 s (144 k-points, 9 steps) on 16 vCPUs, summing to 89 s.", "r²SCAN+rVV10 relaxation, 2 runs (12 atoms, 36 k-points): 22 s (5 steps) and 31 s (8 steps) on 4 vCPUs (Intel Xeon).", "r²SCAN+rVV10 single point with band energies, 3 runs (12 atoms, 144 k-points): from 7 s (bands at 24 k-points) to 28 s (bands at 432 k-points) on 16 vCPUs, summing to 51 s.", "r²SCAN+rVV10 single point with density of states (12 atoms, 72 k-points, 576-point k-mesh for the density of states): 17 s on 16 vCPUs (Intel Xeon).", "r²SCAN+rVV10+SOC single point with density of states (12 atoms, 72 k-points, 576-point k-mesh for the density of states): 26 s on 16 vCPUs (AMD EPYC).", "r²SCAN+rVV10+SOC single point with band energies (12 atoms, 72 k-points, bands at 16 k-points): 17 s on 16 vCPUs (Intel Xeon).", "Together these used 71 vCPU-minutes."]}}